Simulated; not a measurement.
{"formula": "SmMo6Se8", "space_group": "R-3", "property": "optical response and colour of a metal", "method": {"name": "r²SCAN", "program": "our DFT code", "known_error": "In our tests on 21 metals, its reflectance near 633 nm missed the measured one by 4 percentage points in the median, but by 19 to 28 in copper, TiN and AuAl₂, and in an earlier test by 38 in VN."}, "notes": ["The spectrum is that of independent particles, without local fields or spin–orbit coupling. The free electrons' damping isn't calculated, but taken as 0.1 eV. The transitions between bands are smeared by 0.1 eV, and their lifetimes, which would smooth peaks and dips, are left out.", "A reflectance is a flat surface's at normal incidence, and the colour is that of its mirror reflection in daylight. They and ε are means over polarisations. The film is free-standing and has that mean ε, and the sunlight is AM1.5G. The sphere is far smaller than the wavelength, and a value for a range is a mean over photon energy.", "The 4f electrons of Sm are held in the core, so every transition from or to them is missing.", "The lowest plasmon is taken as the first energy at which ε₁ rises through zero with an ε₂ under 2, or under 5 if that zero is sharp. The strongest peak of energy loss can lie far higher. Over 8 eV ε₁ often grazes zero, so the plasmon can be many eV wide, and another zero could have counted. Its energy hasn't been tested against measurement.", "The remaining notes are on the crystal's structure and ground state.", "Sm is calculated as trivalent, with its 4f electrons held in the core, so their moment and levels are left out. Its PAW file is pslibrary's, regenerated with an added f projector that was set by agreement with VASP."], "structure": {"cell": {"a": 9.526, "c": 11.923}, "sites": [["Sm", "3a", 0, 0, 0], ["Mo", "18f", 0.0163, 0.1687, 0.4072], ["Se", "6c", 0, 0, 0.2396], ["Se", "18f", 0.0037, 0.6278, 0.7489]], "relaxed_in": "r²SCAN", "starting_structure": "a calculated one from the Materials Project"}, "values": {"unscreened_plasma_energy_of_free_electrons_eV": 1.23, "least_unscreened_plasma_energy_over_polarisations_eV": 0.83, "polarisation_of_plasmon_and_onset": "along c", "lowest_plasmon_eV": 20.52, "interband_onset_eV": null, "reflectance_percent": {"450 nm": 43, "550 nm": 43, "633 nm": 44, "650 nm": 44}, "permittivity_at_633_nm": {"ε1": 19, "ε2": 11}, "interband_ε2": {"0.5 eV": 7.9, "0.75 eV": 4.0, "1 eV": 2.4, "1.25 eV": 3.8, "1.5 eV": 4.7, "2 eV": 12, "3 eV": 13, "5 eV": 13}, "colour_CIELAB": {"L*": 71, "a*": 0, "b*": 0, "C*": 0}, "sunlight_absorbed_by_an_opaque_piece_percent": 60, "daylight_through_a_10_nm_film_percent": 29, "width_of_hyperbolic_range_eV": 0.0, "absorption_of_a_small_sphere_in_water_um2_per_um3": {"400 to 700 nm": 6.8, "700 to 1350 nm": 1.4}, "mean_interband_ε2_from_800_to_2500_nm": 3.8}, "ground_state": {"method": "r²SCAN", "program": "our DFT code", "energy_above_hull_meV_per_atom": 1, "magnetic_order_without_4f_moments": "none"}, "notes_on_the_results": {"notes": ["The free electrons' plasma energy is 1.23 eV (0.8 across c and 1.8 along c). The plasmon is given for light polarised along c, where the crystal conducts best. That polarisation's ε₁ first rises through zero at 0.44 eV, but with an ε₂ of 9.0 that is too damped to count as a plasmon. The lowest zero that is sharp, or has little loss, is the plasmon at 20.52 eV.", "Up to 8 eV, the mean ε₂ of the transitions between bands has a local peak of 19 at 3.9 eV. For light polarised along c, the ε₂ of the transitions between bands is already over 1 at 0.3 eV, the lowest energy that is looked at, so no onset is given. A clear window, in which it stays under 1 just above the plasmon, is looked for only where the plasmon lies under 5 eV.", "At 633 nm, depending on the polarisation, it reflects 45% across c and 41% along c, a contrast of 4 points.", "The absorption of a small sphere of it in water has no strong, clear peak between 0.5 and 5 eV, but rises to 41 μm² per μm³ by 5 eV. The sphere's plasmon needs ε₁ near −3.5 and a small ε₂.", "From 4.12 eV to 4.76 eV, ε₁ is negative for one polarisation and positive for another, and that is the widest of several such stretches. But to count as hyperbolic it has to be larger in size than ε₂ in both, and no such range is 0.05 eV wide. Within that stretch it comes nearest at 4.52 eV, where ε is 2.0 + 16i across c and −2.0 + 16i along c.", "The remaining notes are on the crystal's structure and ground state.", "The ground state's Fermi level lies about 0.2 eV below a gap of about 0.9 eV, with 1 hole between them for every 15 atoms."]}, "run_times": {"this_property": ["Our DFT code, r²SCAN single point with independent-particle optics (15 atoms, 200 k-points, 236 bands, k·p interpolation between the k-points): 69 s on 16 vCPUs (Intel Xeon)."]}}